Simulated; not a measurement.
{"formula": "Ta2VAu2", "space_group": "I4/mmm", "property": "magnetic ground state among collinear orders", "method": {"name": "r²SCAN", "program": "dft", "known_error": "On metals of V to Ni other than oxides and halides in our tests, it told rightly whether a magnet has a net moment or is an antiferromagnet in 82 of 96, made strong magnets' net moments 14% too large on average, and gave moments to 13 of 22 that have no magnetic order. Its competing phases and elements may have used any of our builds. Put on one zero, their energies agreed within 0.13 meV per atom in nine of ten, but about one magnetic run in fifty ended in another state."}, "notes": ["The values leave out spin–orbit coupling."], "values": {"magnetic_order": "none", "kind_of_order_is_decided_in_this_method": true, "net_moment_μB_per_formula_unit": 0.0}, "structure": {"cell": {"a": 3.289, "c": 15.408}, "sites": [["Ta", "4e", 0, 0, 0.4049], ["V", "2a", 0, 0, 0], ["Au", "4e", 0, 0, 0.1962]], "relaxed_in": "r²SCAN", "starting_structure": "a calculated one from the Open Quantum Materials Database"}, "ground_state": {"method": "r²SCAN", "program": "dft", "energy_above_hull_meV_per_atom": 18}, "notes_on_the_results": {"notes": ["No lower state came from starting with parallel or opposed spins."]}}